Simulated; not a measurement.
{"formula": "NaInSn2Br8", "space_group": "P2/m", "property": "Mössbauer parameters", "of": {"nucleus": "119Sn"}, "method": {"name": "r²SCAN+rVV10", "program": "dft", "known_error": "In our tests its isomer shifts missed 27 measured ones by 0.12 mm/s on average, and its splittings were typically a quarter off, and too large for tin(II)."}, "notes": ["The parameters are for atoms at rest. Velocities are for the γ ray of 23.87 keV. The splitting has the sign of eQVzz, for the excited level's tabulated quadrupole moment Q of −132 mb (Stone, IAEA, INDC(NDS)-0833, 2021).", "The isomer shift is against CaSnO₃ or SnO₂, from the density at the nucleus by a straight line that is fitted to the measured shifts of 27 sites. How well it ranks similar crystals hasn't been tested.", "Spin–orbit coupling is left out, which can move the gradients at and beside In and Sn. In our tests it moved some heavy elements' by next to nothing, and Bi's in Bi₂Se₃ by over half.", "The remaining notes are on the crystal's structure and ground state.", "The gap of a halide in r²SCAN+rVV10 is typically 25 to 35% too narrow, by our tests."], "structure": {"cell": {"a": 6.574, "b": 8.296, "c": 7.046, "beta": 91.79}, "sites": [["Na", "1a", 0, 0, 0], ["In", "1b", 0, 0.5, 0], ["Sn", "2l", 0.5, 0.2532, 0.5], ["Br", "2m", 0.2627, 0, 0.6491], ["Br", "2n", 0.2097, 0.5, 0.6818], ["Br", "4o", 0.2452, 0.2635, 0.1421]], "relaxed_in": "r²SCAN+rVV10", "starting_structure": "a calculated one from the Alexandria database"}, "values": {"sites": {"Sn": {"isomer_shift_mm_per_s": 4.12, "quadrupole_splitting_mm_per_s": 0.34, "Vzz_1e21_V_per_m2": -3.79, "asymmetry": 0.65, "Vzz_axis": "along b"}}}, "ground_state": {"method": "r²SCAN+rVV10", "program": "dft", "energy_above_hull_meV_per_atom": 48, "magnetic_order": "none"}, "notes_on_the_results": {"notes": ["By Löwdin's projections, Sn's valence shell holds 1.94 s and 1.44 p electrons, of which the p orbital along the axis of Vzz holds 0.50 electrons, and the two across it 0.47 each on average. These counts move charge from anions to cations, so they compare only between sites with like neighbours, and to about 0.03 electron. In our tests an imbalance of under 0.2 electron followed the gradient poorly. In a few test crystals an s electron was worth about +3.6 mm/s of shift, and a p electron −0.4."]}, "run_times": {"this_property": ["r²SCAN+rVV10 single point with electric field gradients (12 atoms, 96 k-points): 16 s on 16 vCPUs (Intel Xeon).", "r²SCAN+rVV10 single point (12 atoms, 96 k-points): 11 s on 16 vCPUs (Intel Xeon).", "Together these used 7.2 vCPU-minutes."]}}